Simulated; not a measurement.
{"formula": "GeRuSe", "space_group": "Pmn2_1", "property": "Pockels effect", "method": {"name": "r²SCAN perturbation theory for χ⁽²⁾, the Raman tensors, the Born charges and the vibrations at Γ, in a clamped cell at 0 K and at low optical frequency", "program": "The DFT code, with our own scripts for combining those by Veithen, Gonze and Ghosez's formula", "known_error": "In our tests on three crystals whose gaps in r²SCAN are under 1.5 eV, CdSe's r was 0.9 times the measured one, GaAs's 1.4 times, and CuCl's had the wrong sign."}, "notes": ["r is in Voigt's notation, with x, y and z along a, b and c. Symmetry gives the entries that aren't listed, and all change sign in the inverted crystal.", "Each largest value is over all polarisations of the light and directions of the field. The field's sense, which isn't given, is the one that makes r positive, and its parts' signs follow that.", "A field E changes the refractive index n by −n³rE/2.", "A direction in square brackets is a lattice vector's."], "structure": {"cell": {"a": 3.025, "b": 5.504, "c": 6.245}, "sites": [["Ge", "2a", 0, 0.0681, 0], ["Ru", "2a", 0, 0.2595, 0.348], ["Se", "2a", 0, 0.4218, 0.728]], "relaxed_in": "r²SCAN", "starting_structure": "a calculated one from the Alexandria database"}, "values": {"largest_r_pm_per_V": 3.91, "largest_n3r_pm_per_V": 394, "largest_n3r_over_the_permittivity_along_the_field_pm_per_V": 13.1, "of_the_largest_r": {"light_polarised": "along [101]", "field": "at θ = 29° from z and φ = 0° from x", "electrons_part_pm_per_V": 2.64, "ions_part_pm_per_V": 1.27, "clamped_permittivity_along_the_field": 31.0, "vibrations_that_give_most": [{"frequency_cm-1": 284, "part_pm_per_V": 0.66, "kinetic_energy": "58% on Ru, 25% on Se and 17% on Ge"}, {"frequency_cm-1": 143, "part_pm_per_V": -0.54, "kinetic_energy": "54% on Ge, 26% on Se and 20% on Ru"}, {"frequency_cm-1": 126, "part_pm_per_V": 0.5, "kinetic_energy": "71% on Ge, 15% on Se and 14% on Ru"}]}, "of_the_largest_n3r": {"light_polarised": "along c", "field": "along c", "refractive_index": 4.694, "r_pm_per_V": 3.81, "electrons_part_pm_per_V": 2.93, "ions_part_pm_per_V": 0.88, "vibrations_that_give_most": [{"frequency_cm-1": 284, "part_pm_per_V": 0.76, "kinetic_energy": "58% on Ru, 25% on Se and 17% on Ge"}, {"frequency_cm-1": 143, "part_pm_per_V": -0.63, "kinetic_energy": "54% on Ge, 26% on Se and 20% on Ru"}]}, "r_pm_per_V": {"r33": 3.81, "r51": 2.4, "r13": 1.75, "r42": 0.44, "r23": 0.39}, "electrons_parts_pm_per_V": {"r33": 2.93, "r51": 0.93, "r13": 1.24, "r42": -0.14, "r23": -0.15}, "ions_parts_pm_per_V": {"r33": 0.88, "r51": 1.48, "r13": 0.51, "r42": 0.58, "r23": 0.54}, "refractive_indices_for_light_polarised": {"along a": 4.058, "along b": 4.408, "along c": 4.694}}, "ground_state": {"method": "r²SCAN", "program": "dft", "energy_above_hull_meV_per_atom": 34, "magnetic_order": "none"}, "notes_on_the_results": {"notes": ["The electrons' response keeps r²SCAN's own gap, which is about 0.8 eV on its k-mesh, though a mesh can miss the band edges. The cell is clamped, as above its acoustic resonances, so the part that a piezoelectric strain adds is left out.", "The ratio of n³r to the clamped permittivity along the field is largest for about the same light and field as n³r. That permittivity is 30.2.", "The remaining notes are on the crystal's structure and ground state.", "At its size, the gap in r²SCAN is typically 20 to 40% too narrow, by our tests, and can be under half the real one."]}, "run_times": {"this_property": ["r²SCAN DFPT Raman tensors and χ⁽²⁾ with their ground state (6 atoms, 128 k-points, 840-point k-mesh for the density and further k-points of its own for the field's response): 2.9 min on 16 vCPUs (AMD EPYC).", "r²SCAN DFPT Γ-point phonons, permittivity and Born charges with their ground state (6 atoms, 224 k-points, further k-points of its own for the field's response): 24 s on 16 vCPUs (AMD EPYC).", "Together these used 53 vCPU-minutes."]}}